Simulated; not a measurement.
{"formula": "CaLaPd4", "space_group": "F-43m", "property": "orbital make-up of the electronic states", "method": {"name": "r²SCAN, with Löwdin's projections of the states", "program": "our DFT code", "known_error": "In our tests on 61 crystals, our DFT code and VASP agreed within 0.05 eV on a centre and 1 point on a share nine times in ten, but another choice of orbitals often changes a share by 10 to 60% of itself, and typically moves a centre by 0.1 eV, or by 0.3 for an early metal's d and 0.7 for a metal's p."}, "notes": ["Our DFT code projects the states on free atoms' orbitals, made orthogonal by Löwdin's method, and our own script averages over energy, so counts and shares are approximate.", "A shell's centre is the mean energy of the middle 80% of its filled states, over all its element's atoms, and its marks are the means around their 10% and 90% points. Its count includes its share of the bonds, so a formally empty shell has one too.", "Energies are from the Fermi level, and states are counted down to −12 eV, or −17 for La 5d. A shell may have gaps between its marks, so its centre is a mean and needn't be a level. Weight in a distant band can pull a mark far out, and the centre too.", "Densities of states are of both spins, and are converged to about 5%, except beside narrow peaks and in dips. Those at the Fermi level are averaged over about 0.1 eV, so beside a steep edge they take in its tail.", "The rest of the states lies in shells that aren't named, such as most elements' outer s, or in no orbital, as between the atoms. Most metals' empty p shells aren't projected on, so their neighbours' counts and shares take in part of that weight.", "The empty d shell of Ca is projected on for the shares, and not for the counts.", "The d shells of Ca and La are wide enough to take in part of the neighbours' states, so their weight in the filled states and at the Fermi level can be too high.", "The f shell of La is empty in the free atom, so its count is mixed in from other states, and its weight in the filled states and at the Fermi level depends much on the projection."], "values": {"filled_shells": {"La 5d": {"electrons_per_atom": 2.3, "centre_eV": -2.58, "lower_mark_eV": -4.4, "upper_mark_eV": -0.2}, "La 4f": {"electrons_per_atom": 0.2, "centre_eV": -2.36, "lower_mark_eV": -4.0, "upper_mark_eV": -0.6}, "Pd 4d": {"electrons_per_atom": 9.4, "centre_eV": -2.9, "lower_mark_eV": -4.3, "upper_mark_eV": -1.4}}, "states_at_the_fermi_level_per_eV_per_atom": 0.66, "mean_states_per_eV_per_atom_in_ranges_from_the_fermi_level": {"−1.5 to 0 eV": 0.65, "−0.3 to 0 eV": 0.72, "0 to 0.3 eV": 0.41, "0 to 1.5 eV": 0.55}, "shares_at_the_fermi_level_percent": {"Pd 4d": 34, "La 5d": 22, "Ca 3d": 5, "La 4f": 1, "the rest": 38}, "states_at_the_fermi_level_per_eV_per_atom_of_its_element": {"Ca 3d": 0.21, "La 5d": 0.85, "La 4f": 0.058, "Pd 4d": 0.33}}, "structure": {"cell": {"a": 7.755}, "sites": [["Ca", "4a", 0, 0, 0], ["La", "4c", 0.25, 0.25, 0.25], ["Pd", "16e", 0.6254, 0.6254, 0.6254]], "relaxed_in": "r²SCAN", "starting_structure": "a calculated one from the Open Quantum Materials Database"}, "ground_state": {"method": "r²SCAN", "program": "our DFT code", "energy_above_hull_meV_per_atom": 6, "magnetic_order": "none"}, "notes_on_the_results": {"notes": ["Within 1.5 eV of the Fermi level the density of states, per eV and atom and averaged over about 0.1 eV, is highest (1.46) at the lower end of that range. Within 1.5 eV of the Fermi level it is lowest (0.19) at +0.45 eV."]}, "run_times": {"this_property": ["Our DFT code, r²SCAN single point with density of states, 2 runs (6 atoms, 8×8×8 k-mesh, 15×15×15 k-mesh for the density of states): 34 to 36 s each on 4 vCPUs (AMD EPYC).", "Of these, the runs added for the analysis of the shells (methods run: r²SCAN) used 2.4 vCPU-minutes.", "Of these, the runs added for the analysis of the Fermi level (methods run: r²SCAN) used 2.3 vCPU-minutes.", "A calculation may also rest on runs that weren't added for it."]}}